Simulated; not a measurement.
{"formula": "Sr2FeAs2O6", "space_group": "C2/m", "property": "Bader charges", "method": {"name": "r²SCAN+U (U = 2.5 eV on Fe), with Bader's analysis of the density", "program": "our DFT code", "known_error": "In our tests on over 100 crystals, our DFT code's and VASP's mean charges of an element differed by 0.01 e in the median, and by about 0.3 e at most, in perchlorates, where our DFT code's match a calculation with all the electrons."}, "notes": ["A Bader charge is not an oxidation state: in a salt it's usually smaller, and in an alloy it also counts how the atoms share the space.", "Our own script averages the atoms' charges, and gives any maximum of the density on a bond between two like atoms of a non-metal or metalloid to those atoms.", "The remaining notes are on the crystal's structure and ground state.", "In our tests on oxides, the gap in r²SCAN with a U missed measured ones by 0.5 eV on average, and was about as often too wide as too narrow.", "r²SCAN+U can choose the wrong magnetic order, or give one to a crystal that really has none."], "caution": "The crystal's structure or ground state is in some doubt; see the notes after the results.", "structure": {"cell": {"a": 8.45, "b": 5.856, "c": 6.767, "beta": 110.25}, "sites": [["Sr", "4i", 0.207, 0, 0.6463], ["Fe", "2a", 0, 0, 0], ["As", "4i", 0.396, 0, 0.2651], ["O", "4i", 0.2458, 0, 0.0159], ["O", "8j", 0.0302, 0.2603, 0.271]], "relaxed_in": "r²SCAN+U (U = 2.5 eV on Fe)", "starting_structure": "a calculated one from the Alexandria database"}, "values": {"mean_charges_e": {"Sr": 1.6, "Fe": 1.49, "As": 1.62, "O": -1.32}, "mean_basin_volumes_Å3": {"Sr": 16.4, "Fe": 10.7, "As": 14.1, "O": 14.2}}, "ground_state": {"method": "r²SCAN+U", "program": "our DFT code", "energy_above_hull_meV_per_atom": 157, "magnetic_order": "ferromagnetic", "kind_of_order_is_decided_in_this_method": false}, "notes_on_the_results": {"notes": ["The remaining notes are on the crystal's structure and ground state.", "The magnetic order is undecided, since the lowest states are too close to rank with confidence.", "The gap depends on the order: in r²SCAN+U and on the same k-points, another state, with opposed spins and no net moment, has a gap that is 0.14 eV wider."]}, "run_times": {"this_property": ["Our DFT code, r²SCAN+U single point with Bader charges (11 atoms, 324 k-points, spin-polarised): 26 s on 16 vCPUs (AMD EPYC)."]}}